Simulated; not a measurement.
{"formula": "Mg4MoPt15", "space_group": "P4/mmm", "property": "electric field gradients and quadrupole couplings", "method": {"name": "r²SCAN", "program": "dft", "known_error": "These runs use the DFT code's usual PAW data, as the ground state did."}, "notes": ["The gradients are for atoms at rest. Vzz is the tensor's principal value of largest size. A coupling is the size of eQVzz/h, for the isotope's tabulated quadrupole moment Q (Stone, IAEA, INDC(NDS)-0833, 2021). A site's number counts its element's sites in the structure's order.", "Spin–orbit coupling is left out, which can move the gradients at and beside Pt. In our tests it moved some heavy elements' by next to nothing, and Bi's in Bi₂Se₃ by over half.", "The gradients are those of the magnetic state, whose order, uneven filling of the orbitals or slight distortion can give a site a gradient or an asymmetry that the structure's symmetry forbids. Where it makes a site's atoms differ, the largest is given. An NQR line leaves out the hyperfine field of that order, which would split it."], "caution": "Some of these results are doubtful; see the notes after them.", "values": {"sites": {"Mg1": {"Vzz_1e21_V_per_m2": 0.1, "asymmetry": 0.0, "isotope": "25Mg", "quadrupole_coupling_size_MHz": 0.458, "highest_NQR_line_MHz": 0.137}, "Mg2": {"Vzz_1e21_V_per_m2": 0.02}, "Mo": {"Vzz_1e21_V_per_m2": 0.83, "asymmetry": 0.0, "isotope": "95Mo", "quadrupole_coupling_size_MHz": 0.441, "highest_NQR_line_MHz": 0.132}, "Pt1": {"Vzz_1e21_V_per_m2": -4.77, "asymmetry": 0.0, "Vzz_axis": "along c"}, "Pt2": {"Vzz_1e21_V_per_m2": -6.93, "asymmetry": 0.49, "Vzz_axis": "at right angles to c"}, "Pt3": {"Vzz_1e21_V_per_m2": -5.92, "asymmetry": 0.0, "Vzz_axis": "along c"}, "Pt4": {"Vzz_1e21_V_per_m2": -7.1, "asymmetry": 0.0, "Vzz_axis": "along c"}, "Pt5": {"Vzz_1e21_V_per_m2": -5.68, "asymmetry": 0.17, "Vzz_axis": "at right angles to c"}, "Pt6": {"Vzz_1e21_V_per_m2": -6.95, "asymmetry": 0.01, "Vzz_axis": "at right angles to c"}}}, "structure": {"cell": {"a": 3.927, "c": 19.661}, "sites": [["Mg", "2g", 0, 0, 0.2026], ["Mg", "2g", 0, 0, 0.3998], ["Mo", "1a", 0, 0, 0], ["Pt", "1c", 0.5, 0.5, 0], ["Pt", "2e", 0, 0.5, 0.5], ["Pt", "2h", 0.5, 0.5, 0.1995], ["Pt", "2h", 0.5, 0.5, 0.3999], ["Pt", "4i", 0, 0.5, 0.0978], ["Pt", "4i", 0, 0.5, 0.3003]], "relaxed_in": "r²SCAN", "starting_structure": "a guess, made by putting other elements into another crystal's structure, and relaxing or resizing it with learned potentials"}, "ground_state": {"method": "r²SCAN", "program": "dft", "energy_above_hull_meV_per_atom": 1, "magnetic_order": "antiferromagnetic", "kind_of_order_is_decided_in_this_method": false}, "notes_on_the_results": {"notes": ["At Pt3, a coarser mesh of k-points changes the gradient by 7%.", "At Pt6, a coarser mesh of k-points changes the gradient by 6%.", "By Löwdin's projections in the DFT code, Pt2's d orbitals hold 9.08 electrons, and dxy + dx²−y² − (dxz + dyz)/2 − dz² is +0.14, with z along the axis of Vzz; Pt4's d orbitals hold 9.08 electrons, and dxy + dx²−y² − (dxz + dyz)/2 − dz² is +0.15, with z along the axis of Vzz; Pt6's d orbitals hold 9.09 electrons, and dxy + dx²−y² − (dxz + dyz)/2 − dz² is +0.15, with z along the axis of Vzz. These counts move charge from anions to cations, so they compare only between sites with like neighbours, and to about 0.03 electron. A positive imbalance makes Vzz more positive, but uneven p orbitals, which aren't counted, often outweigh it.", "The gradient at Pt1, Pt2, Pt3, Pt4, Pt5 and Pt6 is what is left of large parts that cancel.", "At Mg1, Mg2 and Mo, a coarser mesh of k-points may change the gradient by up to a quarter, or by 0.04 × 10²¹ V/m² where it is small.", "We haven't compared a gradient at Pt1, Pt2, Pt3, Pt4, Pt5 and Pt6 with measurement, so the known error doesn't cover it.", "At Mg2 the asymmetry comes out as 0.00, and 25Mg's coupling and highest NQR line as 0.094 and 0.028 MHz. Only Vzz is given as a value, and it shows only that the gradient is near zero, since in a metal so small a one may be mostly the k-mesh's noise.", "The remaining notes are on the crystal's structure and ground state.", "The magnetic order is undecided, since the lowest states are too close to rank with confidence. DFT often gives a metal weak moments that the real one lacks, so this one's may not be real."]}, "run_times": {"this_property": ["r²SCAN single point with electric field gradients (40 atoms, 196 k-points, spin-polarised): 2.7 min on 16 vCPUs (Intel Xeon).", "r²SCAN single point with electric field gradients on a coarser k-mesh as a check (40 atoms, 128 k-points, spin-polarised): 5.0 min on 16 vCPUs (Intel Xeon).", "r²SCAN single point (40 atoms, 392 k-points, spin-polarised): 8.8 min on 16 vCPUs (Intel Xeon).", "Together these used 4.4 vCPU-hours."]}}